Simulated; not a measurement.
{"formula": "AgSnO(AsO4)", "space_group": "C2/c", "property": "refractive index and optical absorption", "method": {"name": "r²SCAN by independent particles, moved to HSE06's gap, without excitons, local fields, phonons or spin–orbit coupling", "program": "dft", "known_error": "In our tests on 54 crystals with direct gaps over 1.2 eV, it missed the refractive index measured below the gap by 3% on average, while Abbe numbers were about a quarter too high, and absorption near the edge was often only half the measured."}, "notes": ["The onsets share the error of HSE06's gap. In our tests on 80 compounds of Cu or Ag, HSE06 missed the measured gap by 0.35 eV on average, and was usually too narrow.", "The remaining notes are on the crystal's structure and ground state.", "r²SCAN puts Cu's and Ag's filled d levels too high, so such a compound's gap is typically 0.8 to 1.5 eV too narrow, and can close."], "caution": "Some of these results are doubtful; see the notes after them.", "structure": {"cell": {"a": 6.998, "b": 9.05, "c": 7.32, "beta": 114.95}, "sites": [["Ag", "4e", 0, 0.3321, 0.25], ["Sn", "4a", 0, 0, 0], ["As", "4e", 0, 0.6819, 0.25], ["O", "4e", 0, 0.0788, 0.25], ["O", "8f", 0.1032, 0.2114, 0.6235], ["O", "8f", 0.1838, 0.4315, 0.9159]], "relaxed_in": "r²SCAN", "starting_structure": "a calculated one from the Alexandria database"}, "values": {"refractive_index_at_long_wavelengths": 1.89, "electronic_permittivity": 3.58, "refractive_index_at_589_nm": 1.93, "refractive_index_at_589_nm_by_polarisation": {"at 54° from a": 1.92, "at 29° from c": 1.93, "along b": 1.95}, "birefringence_at_long_wavelengths": 0.024, "birefringence_at_589_nm": 0.021, "abbe_number": null, "onset_of_direct_absorption_at_1_per_μm_eV": 3.14, "onset_above_band_gap_eV": 0.85, "onset_of_direct_absorption_at_10_per_μm_eV": 5.08, "direct_absorption_at_589_nm_per_μm": 0, "efficiency_of_an_ideal_solar_cell_0.5_μm_thick_by_direct_absorption_percent": 4.9}, "ground_state": {"method": "r²SCAN", "program": "dft", "energy_above_hull_meV_per_atom": 2, "magnetic_order": "none"}, "notes_on_the_results": {"notes": ["Every transition is moved up by 1.22 eV, which makes the least direct gap 2.46 eV, as in HSE06. The band gap in HSE06 is 2.30 eV, and without phonons nothing is absorbed between the two.", "The transition across r²SCAN's least direct gap, at Γ, is forbidden or nearly so: its Kane energy 2|p|²/m is under 0.01 eV. The first transition at that point whose mean Kane energy is 1 eV or more lies 1.90 eV higher.", "Direct absorption that is under 1 per μm, but can still matter in a thick piece, begins at the least direct gap of 2.46 eV.", "Some polarisation reaches 1 per μm at 2.89 eV, and at 3.66 eV all of them do, a spread of 0.77 eV. The first polarisation lies along a and the last at 10° from c, 77° apart.", "The mean index rises by 0.0432 from 656 to 486 nm, for an Abbe number of 21.6, which doesn't count, since the crystal absorbs at or near those wavelengths.", "Sunlight (AM1.5G) offers 9.0 mA/cm² above the band gap of 2.30 eV, of which a film 500 nm thick on a mirror, with no reflection at its front, absorbs 2.7 by direct transitions. With only the radiative loss of a perfect absorber with that gap, a film's efficiency would be 4.9%.", "Spin–orbit coupling, which is left out, narrows the least direct gap by 0.06 eV, and may move the onsets by as much."]}, "run_times": {"this_property": ["HSE06 single point with band energies (16 atoms, 84 k-points, bands at 5 k-points): 47 s on 16 vCPUs (AMD EPYC).", "r²SCAN single point with independent-particle optics, 2 runs (16 atoms, 84 k-points): 19 s (1 k-point for the optics, 21 empty bands) and 6.1 min (47 empty bands) on 4 vCPUs (AMD EPYC).", "Together these used 38 vCPU-minutes."]}}